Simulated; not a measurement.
{"formula": "ZrNbB3", "space_group": "Cmcm", "property": "electric field gradients and quadrupole couplings", "method": {"name": "r²SCAN", "program": "dft", "known_error": "In our tests on 74 crystals, 83 quadrupole couplings of various elements lay typically 10% from the measured ones, and within 25% four times in five, though small ones can be far off."}, "notes": ["The gradients are for atoms at rest. Vzz is the tensor's principal value of largest size. A coupling is the size of eQVzz/h, for the isotope's tabulated quadrupole moment Q (Stone, IAEA, INDC(NDS)-0833, 2021). A site's number counts its element's sites in the structure's order."], "caution": "Some of these results are doubtful; see the notes after them.", "values": {"sites": {"Zr": {"Vzz_1e21_V_per_m2": 3.48, "asymmetry": 0.08, "isotope": "91Zr", "quadrupole_coupling_size_MHz": 14.8, "highest_NQR_line_MHz": 4.43}, "Nb": {"Vzz_1e21_V_per_m2": 5.65, "asymmetry": 0.12, "isotope": "93Nb", "quadrupole_coupling_size_MHz": 43.7, "highest_NQR_line_MHz": 7.28}, "B1": {"Vzz_1e21_V_per_m2": -0.17, "asymmetry": 0.29, "Vzz_axis": "along a", "isotope": "11B", "quadrupole_coupling_size_MHz": 0.164, "highest_NQR_line_MHz": 0.083}, "B2": {"Vzz_1e21_V_per_m2": -0.12, "asymmetry": 0.12, "Vzz_axis": "along a", "isotope": "11B", "quadrupole_coupling_size_MHz": 0.119, "highest_NQR_line_MHz": 0.06}, "B3": {"Vzz_1e21_V_per_m2": 0.16, "asymmetry": 0.23, "Vzz_axis": "along c", "isotope": "11B", "quadrupole_coupling_size_MHz": 0.16, "highest_NQR_line_MHz": 0.08}}}, "structure": {"cell": {"a": 3.43, "b": 19.72, "c": 3.172}, "sites": [["Zr", "4c", 0, 0.0702, 0.25], ["Nb", "4c", 0, 0.7957, 0.25], ["B", "4c", 0, 0.3829, 0.25], ["B", "4c", 0, 0.4766, 0.25], ["B", "4c", 0, 0.6663, 0.25]], "relaxed_in": "r²SCAN", "starting_structure": "a calculated one, made by putting other elements into a structure from the Materials Project or the Crystallography Open Database and relaxing it with the learned potential PET-OMat"}, "ground_state": {"method": "r²SCAN", "program": "dft", "energy_above_hull_meV_per_atom": 25, "magnetic_order": "none"}, "notes_on_the_results": {"notes": ["By Löwdin's projections, B1's p orbital along the axis of Vzz holds 0.92 electrons, and the two across it 0.83 each on average; B2's p orbital along the axis of Vzz holds 0.93 electrons, and the two across it 0.84 each on average; B3's p orbital along the axis of Vzz holds 0.81 electrons, and the two across it 0.90 each on average. These counts move charge from anions to cations, so they compare only between sites with like neighbours, and to about 0.03 electron. In our tests an imbalance of under 0.2 electron followed the gradient poorly.", "At Zr and Nb, a coarser mesh of k-points may change the gradient by up to a quarter, or by 0.04 × 10²¹ V/m² where it is small."]}, "run_times": {"this_property": ["r²SCAN single point with electric field gradients, 2 runs (10 atoms): 8 s (1,760 k-points) and 16 s (3,672 k-points) on 16 vCPUs (AMD EPYC).", "r²SCAN single point (10 atoms, 832 k-points): 26 s on 4 vCPUs (AMD EPYC).", "Together these used 8.1 vCPU-minutes."]}}